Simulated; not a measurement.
{"formula": "Bi2S3", "space_group": "Pnma", "property": "the optical frequencies, with the atoms that move in each", "method": {"name": "lattice dynamics at Γ, starting from the crystal as relaxed in r²SCAN0", "program": "our DFT code", "run_in": "r²SCAN0", "as_run": ["Our DFT code calculated the vibrations at Γ by perturbation theory in r²SCAN0, for the relaxed crystal. The force constants come from a coarser k-mesh than usual, and are corrected by the change that r²SCAN shows between the two."], "in_general": "The harmonic frequencies at the zone centre of the primitive cell are calculated in the ground state's own method and magnetic order, for a metal or an insulator. They leave out the longitudinal shift, anharmonicity and the rest of the zone, so they can't show that a crystal is stable. Against 15 or more crystals' measurements, r²SCAN's and HSE06's highest frequency was typically 2 or 3% off, more if soft. Our DFT code gives the force constants, or VASP the forces on displaced atoms, from which our own scripts take them. The scripts impose the crystal's symmetry and the acoustic sum rule, and find the modes."}, "notes": ["Our DFT code calculated the vibrations at Γ by perturbation theory in r²SCAN0, for the relaxed crystal. The force constants come from a coarser k-mesh than usual, and are corrected by the change that r²SCAN shows between the two."], "caution": "Some of these results are doubtful; see the notes after them.", "structure": {"cell": {"a": 11.649, "b": 3.973, "c": 11.228}, "sites": [["Bi", "4c", 0.0239, 0.25, 0.1741], ["Bi", "4c", 0.3469, 0.25, 0.9666], ["S", "4c", 0.0473, 0.25, 0.6267], ["S", "4c", 0.2085, 0.25, 0.3104], ["S", "4c", 0.3783, 0.25, 0.5581]], "relaxed_in": "r²SCAN0", "starting_structure": "a measured one from the Crystallography Open Database"}, "values": {"lowest_optical_vibration_at_Γ_in_cm⁻¹": 15, "highest_vibration_at_Γ_without_the_longitudinal_shift_in_cm⁻¹": 325}, "notes_on_the_results": {"notes": ["Optical vibrations at Γ in cm⁻¹, each with the element that has the largest share of its kinetic energy: 15 (87% Bi), 29 (98% Bi), 29 (90% Bi), 32 (98% Bi), 34 (93% Bi), 39 (84% Bi), 41 (94% Bi), 42 (94% Bi), 44 (95% Bi), 49 (95% Bi), 49 (95% Bi), 51 (87% Bi), 57 (87% Bi), 61 (91% Bi), 72 (71% Bi), 76 (68% Bi), 78 (87% Bi), 79 (91% Bi), 90 (90% Bi), 97 (81% S), 99 (94% Bi), 104 (91% Bi), 109 (88% S), 114 (66% S), 124 (79% S), 167 (98% S), 168 (98% S), 176 (99% S), 183 (100% S), 189 (96% S), 190 (97% S), 197 (87% S), 199 (84% S), 205 (96% S), 210 (96% S), 213 (97% S), 218 (97% S), 223 (97% S), 224 (97% S), 236 (98% S), 237 (98% S), 239 (89% S), 241 (87% S), 247 (93% S), 252 (97% S), 254 (92% S), 258 (98% S), 260 (90% S), 279 (91% S), 288 (96% S), 292 (94% S), 293 (92% S), 297 (92% S), 299 (90% S), 305 (93% S), 311 (90% S), 325 (89% S). In a polar crystal these are the transverse frequencies.", "The lowest frequency is too near zero to tell whether the crystal would distort, since for such a vibration a real one under 20 cm⁻¹ can't be told from an imaginary one.", "Each element's frequency in cm⁻¹, if one of its atoms moved in every primitive cell, all in step, with the other atoms held, as a root mean square over sites and directions: Bi 92 and S 225. That leaves out the forces between an atom and its own copies, the nearest 4.0 Å away, so an atom that moved alone could be far faster. The root mean square of all the frequencies at Γ, with the three acoustic ones as zero, is 184 cm⁻¹."], "on_the_method": {"caveats": ["The lowest frequency is too near zero to tell whether the crystal would distort, since for such a vibration a real one under 20 cm⁻¹ can't be told from an imaginary one."]}}, "run_times": {"this_calculation": ["Our DFT code, r²SCAN0 DFPT Γ-point phonons with their ground state (20 atoms, 6 k-points): 24 min on 16 vCPUs (Intel Xeon).", "Our DFT code, r²SCAN DFPT Γ-point phonons with their ground state, 2 runs (20 atoms): 4.9 min (6 k-points) and 21 min (32 k-points) on 16 vCPUs (Intel Xeon).", "Together these used 13 vCPU-hours."]}}